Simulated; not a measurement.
{"formula": "MgO", "space_group": "P6_3mc", "property": "refractive index and optical absorption", "method": {"name": "r²SCAN by independent particles, moved to HSE06's gap, without excitons, local fields, phonons or spin–orbit coupling", "program": "dft", "known_error": "In our tests on 54 crystals with direct gaps over 1.2 eV, it missed the refractive index measured below the gap by 3% on average, while Abbe numbers were about a quarter too high, and absorption near the edge was often only half the measured."}, "notes": ["The onsets rest on HSE06's gap, which is too narrow in such oxides, and leave out excitons, which lower a real edge and so take back some of that error: little of it in MgO, and more than all of it in cubic Li₂O.", "The remaining notes are on the crystal's structure and ground state.", "The gap in r²SCAN is typically 20 to 30% too narrow, by our tests."], "structure": {"cell": {"a": 3.289, "c": 5.031}, "sites": [["Mg", "2b", "1/3", "2/3", 0], ["O", "2b", "1/3", "2/3", 0.3951]], "relaxed_in": "r²SCAN", "starting_structure": "a calculated one from the Open Quantum Materials Database"}, "values": {"refractive_index_at_long_wavelengths": 1.63, "electronic_permittivity": 2.67, "refractive_index_at_589_nm": 1.65, "refractive_index_at_589_nm_by_polarisation": {"across c": 1.65, "along c": 1.66}, "birefringence_at_long_wavelengths": 0.014, "birefringence_at_589_nm": 0.016, "abbe_number": 45, "onset_of_direct_absorption_at_1_per_μm_eV": 5.2, "onset_above_band_gap_eV": 0.04, "onset_of_direct_absorption_at_10_per_μm_eV": 5.84, "direct_absorption_at_589_nm_per_μm": 0, "efficiency_of_an_ideal_solar_cell_0.5_μm_thick_by_direct_absorption_percent": 0.0}, "measured": ["Measured on MgO (Fm-3m): electronic permittivity 3 (square of refractive index).", "Measured on MgO (Fm-3m): electronic permittivity 2.95 (square of refractive index).", "Measured on MgO (Fm-3m): electronic permittivity 3.01 (295 K, from oscillator fit to reflectance, infrared reflectance).", "Measured on MgO (Fm-3m): refractive index 1.74 (at 589 nm).", "Measured on MgO (Fm-3m): refractive index 1.74 (mean index).", "Measured on MgO (Fm-3m): refractive index 1.736 (visible spectrum).", "Measured on MgO (Fm-3m): refractive index 1.71 (at about 1-5 um).", "Measured on MgO (fcc, Fm-3m): refractive index 1.736 (at 589 nm).", "Measured on MgO (Fm-3m): refractive index 1.71 (at 2000 nm)."], "ground_state": {"method": "r²SCAN", "program": "dft", "energy_above_hull_meV_per_atom": 114, "magnetic_order": "none"}, "notes_on_the_results": {"notes": ["Every transition is moved up by 0.94 eV, which makes the least direct gap 5.15 eV, as in HSE06. That is also its band gap.", "The transition across r²SCAN's least direct gap, at Γ, is allowed: its Kane energy 2|p|²/m is 2.92 eV, as a mean over polarisations (0.00 across c and 8.8 along c).", "Some polarisation reaches 1 per μm at 5.16 eV, and at 5.53 eV all of them do, a spread of 0.37 eV. By axis, it is first reached at 5.53 eV across c and 5.16 eV along c.", "Up to 12 eV, the mean ε₂, smoothed by 0.1 eV, has a peak of 3.5 at 9.8 eV.", "The remaining notes are on the crystal's structure and ground state.", "The crystal lies 114 meV per atom above another structure of this formula, a measured one (COD 9006768) in space group Fm-3m."]}, "run_times": {"this_property": ["HSE06 single point (4 atoms, 144 k-points): 6 s on 16 vCPUs (AMD EPYC).", "r²SCAN single point with independent-particle optics (4 atoms, 486 k-points, 28 bands, k·p interpolation between the k-points): 14 s on 4 vCPUs (AMD EPYC).", "r²SCAN single point with independent-particle optics (4 atoms, 486 k-points, 1 k-point for the optics, 8 empty bands): 4 s on 4 vCPUs (AMD EPYC).", "Together these used 2.8 vCPU-minutes."]}}